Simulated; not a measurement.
{"formula": "Ba5Ca4Mg2", "space_group": "Pbam", "property": "a calculation that gave no result", "of": {"calculation": "a calculation of field gradients", "settings": {"element": "Mg", "spin_orbit": false}}, "method": {"name": "a calculation of field gradients, for the crystal as relaxed in r²SCAN", "program": "dft"}, "caution": "The crystal's structure or ground state is in some doubt; see the notes after the results.", "structure": {"cell": {"a": 10.877, "b": 23.557, "c": 4.301}, "sites": [["Ba", "2a", 0, 0, 0], ["Ba", "4g", 0.1291, 0.4229, 0], ["Ba", "4g", 0.2251, 0.2313, 0], ["Ca", "4h", 0.0585, 0.8473, 0.5], ["Ca", "4h", 0.2151, 0.5797, 0.5], ["Mg", "4h", -0.0056, 0.3056, 0.5]], "relaxed_in": "r²SCAN", "starting_structure": "a calculated one from the Alexandria database"}, "ground_state": {"method": "r²SCAN", "program": "dft", "energy_above_hull_meV_per_atom": 38, "magnetic_order": "ferromagnetic", "kind_of_order_is_decided_in_this_method": false}, "notes_on_the_results": {"notes": ["The electrons settled in another state when they were calculated again.", "The remaining notes are on the crystal's structure and ground state.", "The magnetic order is undecided, since a rougher run with opposed spins, which are slight within the atomic spheres, ended near or below parallel spins and wasn't followed up. DFT often gives a metal weak moments that the real one lacks, so this one's may not be real.", "In its magnetic order, a distortion strains the crystal by up to 0.3% and shifts atoms by up to 0.02 Å, which is averaged out in the structure that is given."]}, "run_times": {"this_calculation": ["r²SCAN single point with electric field gradients, with its SCF unconverged, 2 runs (22 atoms, spin-polarised): 11 min (100 k-points) and 18 min (192 k-points) on 16 vCPUs (AMD EPYC).", "r²SCAN single point with electric field gradients, 3 runs (22 atoms, spin-polarised): from 23 min (100 k-points) to 64 min (192 k-points) on 32 vCPUs, summing to 2.3 h.", "Together these used 80 vCPU-hours."]}}